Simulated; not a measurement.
{"material": "amorphous Sn₆₈In₁₇W₁₅ oxide", "family": "amorphous oxide semiconductors", "design": {"base": "Sn", "second": "In", "second_percent": 17, "third": "W", "third_percent": 15, "fourth": null, "fourth_percent": 0}, "nominal_atomic_percent": {"In": 5.55, "O": 67.37, "Sn": 22.19, "W": 4.89}, "method": "One cell of this glass, which learned potentials quenched from the melt and DFT then relaxed. One cell's values scatter about the glass's. Springs kept the hot anions from pairing. So fast a quench leaves more disorder than a real glass has, and the composition may really crystallise or unmix. VASP then calculated the cells in r²SCAN+rVV10 at one k-point, without spin. A cell counts as relaxed if no force is over 0.15 eV/Å. A learned potential proposes how the ions follow a strain or a field, and directions in which it slides are pinned. That can leave one cell's modulus a fifth too high. The moduli are Voigt's averages, an upper bound. Neighbours are counted within 1.32 times the cation's usual distance to its three nearest anions, and their means are over the cations. The mean bond length averages each kind of bond's median. The formation energy is from the elements' crystals and molecules, whose runs had their own cutoff and k-meshes, with no correction. The electrons' responses are plain r²SCAN's. The spectrum is of independent electrons on a finer mesh, with the empty bands raised by HSE06's shift. Tauc's line is fitted where α is 30,000 to 200,000 per cm, and no gap is given where it ends well below the cells' lowest transitions. The index is at 633 nm, from ε∞ in a finite field, with that spectrum's dispersion.", "check_against_measurements": {"summary": "Against measurements on dense films and bulk glasses of oxides and oxynitrides, this method's mean error, and its root-mean-square error in a change, were: density 1% low and 5% (45 cases); Young's modulus 18% low and 21% (29 cases); index 1% high and 3% (34 cases); dielectric constant κ 3% low and 37% (76 cases); Tauc gap 13% low and 23% (31 cases, and 1 with no value). Over amorphous materials of all sorts, they were 1% high and 2% for 50 bond lengths, and 1% high and 13% for 53 coordination numbers. No formation energy or thermal conductivity was compared.", "properties": {"density": {"bar": "met", "least_change_taken_as_resolved": "12%"}, "Young's modulus": {"bar": "missed, with an error in a change of 21% (23% among films), against a bar of 11% and 64% for predicting no change", "least_change_taken_as_resolved": "26%"}, "refractive index": {"bar": "missed, with an error in a change of 4.1% among films, against a bar of 3.5% and 19% for predicting no change", "least_change_taken_as_resolved": "7%"}, "dielectric constant κ": {"bar": "missed, with an error in a change of 37% (45% among films), against a bar of 15% and 90% for predicting no change", "least_change_taken_as_resolved": "57%"}, "mean bond length": {"bar": "missed, with an error in a change of 2.7% among films, against a bar of 2% and 22% for predicting no change", "least_change_taken_as_resolved": "4%"}, "mean coordination number": {"bar": "missed, with an error in a change of 13% (15% among films), against a bar of 10% and 69% for predicting no change", "least_change_taken_as_resolved": "17%"}}}, "atoms_in_the_cell": {"In": 6, "O": 68, "Sn": 22, "W": 5}, "density_g_per_cm3": 6.284, "youngs_modulus_gpa": 98.852, "mean_coordination": 5.636, "mean_bond_length_angstrom": 2.044, "formation_energy_ev_per_atom": -1.819, "bulk_modulus_gpa": 85.776, "shear_modulus_gpa": 37.79, "failures": [], "structure_from_the_learned_potential": {"cubic_cell_side_angstrom": 11.214, "positions_angstrom": {"In": [[4.762, 3.385, 8.793], [7.706, 6.361, 9.032], [7.781, 2.098, 4.138], [8.092, 3.266, 7.386], [2.242, 3.162, 10.934], [1.842, 8.25, 4.29]], "O": [[4.989, 2.776, 1.759], [0.67, 0.118, 9.623], [2.249, 0.97, 7.707], [9.602, 6.9, 1.054], [3.632, 4.512, 10.197], [7.854, 2.804, 2.139], [7.563, 1.346, 6.141], [6.486, 1.802, 10.849], [8.579, 9.044, 2.274], [7.231, 6.558, 6.28], [9.386, 7.862, 7.041], [2.392, 3.546, 1.844], [8.054, 0.157, 3.586], [0.203, 11.113, 1.927], [0.662, 3.292, 9.426], [9.791, 6.964, 9.445], [9.41, 4.514, 6.222], [3.906, 8.014, 5.008], [3.27, 0.687, 1.497], [6.455, 4.662, 0.38], [1.406, 8.762, 0.114], [0.706, 7.492, 5.957], [4.216, 6.59, 1.185], [3.43, 9.431, 7.836], [9.787, 1.701, 4.906], [9.405, 4.183, 3.731], [0.648, 2.853, 3.475], [4.123, 3.422, 6.76], [4.005, 7.486, 9.928], [6.694, 8.1, 8.471], [9.617, 4.074, 0.2], [3.176, 8.619, 2.542], [2.675, 6.188, 3.472], [0.941, 1.715, 0.456], [5.493, 5.63, 3.982], [0.684, 5.928, 10.734], [6.064, 8.258, 2.368], [2.696, 1.022, 4.08], [0.935, 2.676, 6.425], [0.098, 8.586, 3.175], [5.879, 5.241, 8.953], [7.885, 5.818, 2.68], [10.202, 9.56, 11.08], [2.037, 9.935, 5.674], [6.788, 7.139, 10.912], [9.643, 1.881, 7.768], [4.3, 9.764, 10.935], [10.004, 9.917, 5.116], [7.032, 3.907, 5.387], [9.564, 0.951, 11.14], [3.78, 1.879, 10.077], [7.637, 8.843, 4.621], [4.999, 10.466, 4.02], [0.684, 8.53, 8.507], [11.134, 11.139, 7.174], [5.672, 10.94, 9.213], [0.418, 5.353, 2.227], [9.555, 7.068, 4.392], [4.43, 0.653, 6.322], [0.16, 5.604, 7.908], [0.799, 4.941, 4.808], [3.121, 3.608, 4.435], [5.753, 9.691, 6.752], [8.718, 4.556, 8.906], [5.862, 0.143, 1.678], [6.405, 2.311, 8.195], [5.573, 2.18, 4.195], [8.087, 10.372, 7.345]], "Sn": [[4.05, 9.901, 5.757], [4.503, 7.166, 3.227], [6.261, 0.452, 7.392], [10.752, 3.426, 5.157], [10.989, 7.696, 10.952], [6.767, 10.037, 3.115], [4.801, 0.489, 11.072], [9.682, 4.97, 1.902], [4.993, 9.034, 9.045], [1.486, 1.411, 2.36], [1.581, 10.209, 7.728], [3.208, 8.28, 0.555], [10.542, 4.831, 9.75], [9.376, 0.32, 6.322], [0.374, 1.716, 8.221], [2.82, 2.002, 5.962], [5.03, 5.889, 10.659], [7.459, 8.539, 6.607], [8.173, 5.539, 4.846], [7.657, 7.36, 1.437], [5.028, 3.989, 4.98], [4.499, 0.975, 3.045]], "W": [[10.967, 0.014, 0.089], [11.023, 7.291, 7.466], [1.73, 4.627, 3.254], [6.534, 2.986, 0.967], [9.649, 8.755, 3.823]]}}, "structure_relaxed_by_dft": {"cubic_cell_side_angstrom": 11.194, "positions_angstrom": {"In": [[4.759, 3.362, 8.795], [7.698, 6.358, 9.015], [7.789, 2.093, 4.114], [8.082, 3.268, 7.395], [2.236, 3.133, 10.934], [1.837, 8.223, 4.264]], "O": [[4.983, 2.804, 1.774], [0.622, 0.14, 9.643], [2.264, 0.949, 7.716], [9.576, 6.866, 1.032], [3.644, 4.476, 10.22], [7.87, 2.811, 2.113], [7.55, 1.311, 6.101], [6.439, 1.837, 10.806], [8.55, 9.017, 2.235], [7.201, 6.564, 6.253], [9.379, 7.829, 7.019], [2.385, 3.52, 1.862], [8.06, 0.167, 3.5], [0.158, 11.091, 1.957], [0.677, 3.282, 9.416], [9.79, 6.969, 9.408], [9.389, 4.52, 6.231], [3.919, 8.001, 4.986], [3.255, 0.692, 1.491], [6.463, 4.696, 0.389], [1.388, 8.776, 0.11], [0.733, 7.466, 5.941], [4.202, 6.575, 1.178], [3.443, 9.402, 7.81], [9.786, 1.689, 4.906], [9.387, 4.171, 3.743], [0.647, 2.842, 3.495], [4.121, 3.41, 6.767], [3.972, 7.464, 9.891], [6.673, 8.09, 8.445], [9.637, 4.039, 0.216], [3.159, 8.616, 2.525], [2.665, 6.184, 3.469], [0.908, 1.714, 0.485], [5.475, 5.608, 3.963], [0.696, 5.932, 10.728], [6.049, 8.234, 2.364], [2.69, 1.008, 4.085], [0.944, 2.667, 6.441], [0.095, 8.562, 3.145], [5.873, 5.228, 8.929], [7.854, 5.796, 2.675], [10.141, 9.542, 11.074], [2.043, 9.918, 5.646], [6.763, 7.157, 10.877], [9.632, 1.879, 7.762], [4.29, 9.738, 10.92], [10.0, 9.902, 5.115], [7.019, 3.906, 5.393], [9.49, 0.968, 11.134], [3.748, 1.845, 10.051], [7.632, 8.874, 4.602], [4.998, 10.466, 3.986], [0.692, 8.514, 8.493], [11.13, 11.109, 7.162], [5.659, 10.915, 9.19], [0.403, 5.34, 2.242], [9.521, 7.073, 4.368], [4.424, 0.652, 6.298], [0.155, 5.566, 7.894], [0.803, 4.928, 4.822], [3.121, 3.595, 4.436], [5.768, 9.684, 6.698], [8.699, 4.548, 8.923], [5.854, 0.153, 1.645], [6.398, 2.298, 8.168], [5.575, 2.18, 4.194], [8.099, 10.35, 7.367]], "Sn": [[4.061, 9.885, 5.715], [4.492, 7.149, 3.205], [6.25, 0.447, 7.366], [10.734, 3.42, 5.179], [10.961, 7.695, 10.927], [6.757, 10.026, 3.073], [4.797, 0.483, 11.042], [9.656, 4.952, 1.91], [4.983, 9.007, 9.036], [1.472, 1.391, 2.378], [1.598, 10.176, 7.684], [3.183, 8.261, 0.546], [10.537, 4.814, 9.748], [9.37, 0.315, 6.324], [0.382, 1.696, 8.23], [2.821, 1.996, 5.963], [5.016, 5.884, 10.631], [7.467, 8.54, 6.591], [8.158, 5.535, 4.84], [7.637, 7.332, 1.425], [5.022, 3.983, 4.985], [4.491, 1.0, 3.029]], "W": [[10.894, 0.024, 0.114], [11.018, 7.26, 7.45], [1.727, 4.61, 3.263], [6.529, 3.008, 0.961], [9.623, 8.768, 3.793]]}}, "run_times": ["melt and quench on the learned potential PET-MAD-S 1.6 (with VASP's single points, to correct its pressure), 6 runs (96 to 104 atoms): 2,900 to 5,510 s each on 16 vCPUs (AMD EPYC, Intel Xeon).", "r²SCAN+rVV10 relaxation in VASP, 6 runs (96 to 104 atoms): 595 to 4,581 s each on 16 vCPUs (AMD EPYC).", "r²SCAN response to a field in VASP, 4 runs (96 to 104 atoms): 1,568 to 5,190 s each on 16 vCPUs (AMD EPYC, Intel Xeon).", "r²SCAN+rVV10 force constants in VASP, 4 runs (96 to 104 atoms): 1,054 to 1,492 s each on 16 vCPUs (AMD EPYC, Intel Xeon).", "r²SCAN+rVV10 elastic constants in VASP, 5 runs (96 to 104 atoms): 1,379 to 3,129 s each on 16 vCPUs (AMD EPYC).", "HSE06 levels in VASP, 4 runs (96 to 104 atoms): 321 to 793 s each on 16 vCPUs (AMD EPYC).", "r²SCAN optical spectrum in VASP, 4 runs (96 to 104 atoms): 1,572 to 2,755 s each on 16 vCPUs (AMD EPYC, Intel Xeon).", "r²SCAN+rVV10 elastic constants in VASP, with no result: 1,912 s on 16 vCPUs (Intel Xeon)."]}